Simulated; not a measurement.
{"formula": "Ti4Cu2O", "space_group": "Fd-3m", "property": "core-level shift in X-ray photoemission", "of": {"line": "Ti 2p", "reference": "titanium, in space group 194"}, "method": {"name": "r²SCAN without spin–orbit coupling, with a core electron lifted to the Fermi level on one atom in a supercell of 28 atoms, and the valence electrons relaxed (ΔSCF). Our own script subtracts the reference crystal's result", "program": "VASP 6.6.1", "known_error": "Our only tests on magnets were ten lines of Fe, Co, Ni, NiO, Co₃Sn₂S₂, CuBi₂O₄ and VN (to which r²SCAN gives moments), of which divalent Cu's lay 1.5 eV below the measured one, and the others from 0.7 below to 0.4 above, while in ionic oxides without moments most lines were about 1 eV too high."}, "notes": ["The sites of Ti are numbered as the structure lists them, and a value without a site is the mean over its atoms.", "A positive shift is a higher binding energy than the reference's. The initial-state part is from the level's depth in the ground state, and the screening part is positive where the hole is screened less well than in the reference. Satellites, vibrations and surfaces are left out.", "The level's depth is from the crystal's own cell, and the screening part from two runs of the supercell with the same settings, with the hole and without. There the hole's atom is a species of its own, and the others may have softer PAW files.", "The reference was calculated at its measured structure.", "The remaining notes are on the crystal's structure and ground state.", "r²SCAN can give a metal moments that are too large, or that the real one lacks, and can choose the wrong order."], "caution": "The crystal's structure or ground state is in some doubt; see the notes after the results.", "structure": {"origin_choice": 2, "cell": {"a": 11.39}, "sites": [["Ti", "16c", 0, 0, 0], ["Ti", "48f", 0.4417, 0.125, 0.125], ["Cu", "32e", 0.2089, 0.2089, 0.2089], ["O", "16d", 0.5, 0.5, 0.5]], "relaxed_in": "r²SCAN", "starting_structure": "a measured one from the Crystallography Open Database"}, "values": {"binding_energy_from_the_fermi_level_eV": 453.91, "binding_energy_shift_eV": 0.11, "initial_state_part_eV": 0.22, "screening_part_eV": -0.1, "binding_energy_from_the_fermi_level_by_site_eV": {"Ti1": 453.71, "Ti2": 453.98}, "binding_energy_shift_by_site_eV": {"Ti1": -0.09, "Ti2": 0.18}, "initial_state_part_by_site_eV": {"Ti1": 0.02, "Ti2": 0.28}, "screening_part_by_site_eV": {"Ti1": -0.11, "Ti2": -0.1}, "counted_from": "the Fermi level", "reference_counted_from": "the Fermi level"}, "ground_state": {"method": "r²SCAN", "program": "our DFT code", "energy_above_hull_meV_per_atom": 0, "magnetic_order": "ferromagnetic", "kind_of_order_is_decided_in_this_method": false}, "notes_on_the_results": {"notes": ["The spins were started in the crystal's ferromagnetic order. The reference, titanium, is calculated with no moments allowed, so any shift includes what the moments themselves do. The calculated moment on Ti, if it is real, would split the line into a multiplet. That is left out, since the level is averaged over both spins, so a spectrum's tallest peak may lie elsewhere. The hole changes its atom's valence moment from 0.1 to 1.4 μB at Ti1. A real line then has satellites, and this is the energy of its best screened part.", "The remaining notes are on the crystal's structure and ground state.", "The magnetic order is undecided, since the lowest states are too close to rank with confidence."]}, "run_times": {"this_property": ["VASP, r²SCAN ground state with its core levels, 2 runs: 37 s (2 atoms, 6,776 k-points) and 14 min (28 atoms, 6×6×6 k-mesh, spin-polarised) on 16 vCPUs.", "VASP, r²SCAN ΔSCF core-level binding energy from a ground state and a core-hole run, 3 runs (4×4×4 k-mesh): from 8.3 min (36 atoms) to 18 min (28 atoms, spin-polarised) on 16 vCPUs, summing to 39 min.", "Together these used 14 vCPU-hours.", "Its runs, timed or not, include those on its reference."]}}